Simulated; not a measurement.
{"formula": "Ba3In2O5Te", "space_group": "P4/mmm", "property": "dielectric response", "method": {"name": "r²SCAN perturbation theory, at 0 K", "program": "dft", "known_error": "In our tests against measurements, in r²SCAN, electronic permittivities were typically 5% off (81 crystals)."}, "notes": ["The remaining notes are on the crystal's structure and ground state.", "The gap of an oxide of Zn, Cd, In or tetravalent Sn in r²SCAN is often half the real one.", "With spin–orbit coupling a gap in r²SCAN is usually too narrow, so it needn't be nearer the real one than the gap without."], "caution": "Some of these results are doubtful; see the notes after them.", "structure": {"cell": {"a": 4.266, "c": 11.963}, "sites": [["Ba", "1a", 0, 0, 0], ["Ba", "2g", 0, 0, 0.3347], ["In", "2h", 0.5, 0.5, 0.1727], ["O", "1c", 0.5, 0.5, 0], ["O", "4i", 0, 0.5, 0.1942], ["Te", "1d", 0.5, 0.5, 0.5]], "relaxed_in": "r²SCAN", "starting_structure": "a calculated one, made by putting other elements into a structure from the Materials Project or the Crystallography Open Database and relaxing it with the learned potential PET-OMat"}, "values": {"static_permittivity": null, "electronic_permittivity": null, "ionic_permittivity": null, "refractive_index": null, "principal_refractive_indices": null, "birefringence": null, "reflectance_below_the_gap": null, "electronic_polarisability_Å3_per_formula_unit": null, "static_permittivity_tensor": null, "electronic_permittivity_tensor": null, "born_charges_e": null, "infrared_active_frequencies_cm-1": null, "permittivity_that_each_adds": null, "other_optical_frequencies_cm-1": null, "highest_polar_longitudinal_frequency_cm-1": null}, "ground_state": {"method": "r²SCAN", "program": "dft", "energy_above_hull_meV_per_atom": 0, "magnetic_order": "none"}, "notes_on_the_results": {"notes": ["The numbers that follow are only as calculated, and are too unsure to count as results. In r²SCAN the least direct gap is only 0.25 eV, under our limit of 0.3 eV, below which the response to a field may not be converged.", "Electronic permittivity ε∞, with the ions held: 5.21 in the plane of a and b and 5.26 along c, with a mean of 5.23. Well below the gap and above the vibrations, the mean gives a refractive index of 2.286, and the birefringence is 0.010, with the higher index for a field along c. The least direct gap is only 0.25 eV in r²SCAN, whose gaps are usually too narrow, so the electronic permittivity and the figures that grow with it may be too large. In our tests r²SCAN's ε∞ was 7% above measurement in GaAs, but 29% in Cu₂O, whose band edge has d states.", "Born charges in e, as means over directions: Ba1 +2.92 (principal values +2.71, +2.71 and +3.32), Ba2 +2.49, In +3.55, O1 −2.59 (principal values −3.80, −1.98 and −1.98), O2 −2.55 (principal values −3.05, −2.34 and −2.25), Te −2.22.", "Static permittivity, with the ions free and the cell held: 31.7 in the plane of a and b and 32.6 along c, with a mean of 32.0. Of the 26.8 that the ions add to the mean permittivity, 10.9 comes from the vibration at 46 cm⁻¹ (kinetic energy 85% Ba), 6.87 from that at 56 cm⁻¹ (59% Te and 34% Ba) and 2.83 from that at 239 cm⁻¹ (87% O and 11% In). The polar vibrations' mean frequency, weighted by what each adds and taken over inverse squares, is 59 cm⁻¹.", "Optical vibrations at Γ, without the longitudinal shift, run from 46 to 699 cm⁻¹, and number 30. The lowest optical vibration's kinetic energy is 85% Ba, and the highest one's 96% O. With the field that a long polar wave brings, the highest frequency in any direction is 730 cm⁻¹.", "Spin–orbit coupling closes the gap in r²SCAN, so these values, which leave it out, may be far off."]}, "run_times": {"this_property": ["r²SCAN DFPT Γ-point phonons, permittivity and Born charges with their ground state (11 atoms, 196 k-points, further k-points of its own for the field's response): 79 s on 16 vCPUs (Intel Xeon).", "r²SCAN DFPT Γ-point phonons with their ground state (11 atoms, 726 k-points): 93 s on 16 vCPUs (AMD EPYC).", "Together these used 46 vCPU-minutes."]}}